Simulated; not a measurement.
{"formula": "Sr2SnO4", "space_group": "P4_2/ncm", "property": "lattice thermal conductivity", "of": {"temperature_K": 600}, "method": {"name": "the phonons' Boltzmann equation with three-phonon, four-phonon and isotope scattering, and wave-like tunnelling between branches, on forces from r²SCAN", "program": "The DFT code, phono3py 4.13 and FourPhonon 1.3, with our own scripts for the force constants", "known_error": "In our tests near 300 K, some in PBEsol, crystals that were too anharmonic for this method or had imaginary modes came out at 0.3 to 4 times the measured value."}, "notes": ["The crystal is taken as perfectly ordered, and any mixing of its elements on one kind of site, as in a solid solution, would usually lower the conductivity, and greatly if their masses differ widely.", "Wavevectors q are in the reciprocal axes of the conventional cell.", "The values leave out spin–orbit coupling.", "The remaining notes are on the crystal's structure and ground state.", "The gap in r²SCAN is typically 20 to 30% too narrow, by our tests."], "caution": "Some of these results are doubtful; see the notes after them.", "structure": {"origin_choice": 2, "cell": {"a": 5.772, "c": 12.503}, "sites": [["Sr", "8i", 0.0116, 0.0116, 0.1468], ["Sn", "4c", 0, 0, 0.5], ["O", "4a", 0.75, 0.25, 0], ["O", "4e", 0.25, 0.25, 0.4753], ["O", "8i", 0.0364, 0.0364, 0.6628]], "relaxed_in": "r²SCAN", "starting_structure": "a calculated one from the Materials Project"}, "values": {"conductivity_W_per_m_K": null}, "ground_state": {"method": "r²SCAN", "program": "dft", "energy_above_hull_meV_per_atom": 0, "magnetic_order": "none"}, "notes_on_the_results": {"notes": ["The conductivity isn't settled, since at 600 K the calculated widths of its phonons are on average 9.8% of their frequencies, and we trust this perturbation theory only up to 8%. The fitted force constants give no imaginary phonon.", "The solution itself came to 1.50 W/(m K), as a mean over directions. That and the figures below may be far off, and count as no values. In our tests, crystals that were too anharmonic mostly came out at 0.4 to 0.9 times their measured conductivities, but CuI at 4 times. The force constants were fitted to the forces in 50 randomly displaced supercells, with Born charges found by perturbation theory with r²SCAN.", "By direction, the solution came to 1.69 W/(m K) in the plane of a and b, and 1.13 along c.", "The heat capacity is 2.64 MJ/(m³ K). In displacements as large as classical thermal motion's, the cubic forces are 22% of the harmonic ones. The strongest bonds set that figure, which says little of a loosely held atom. Over all the modes, most of which carry little heat, the phonons' widths are on average 9.8% of their frequencies. Four-phonon collisions make 22% of the scattering of those that carry the heat.", "Half of the heat is carried by phonons below 80 cm⁻¹, and nine tenths below 554, in a spectrum that reaches 759 and whose widest gap runs from 423 to 490. Half is carried by free paths of over 1.5 nm, in modes that hold 2.9% of the heat capacity. Half is carried by phonons that are faster than 2.8 km/s, and half by those that live longer than 0.73 ps. These medians follow whichever modes still carry the heat, so more scattering can raise them.", "By frequency, in steps of 100 cm⁻¹ from zero, the shares of the heat are 54, 15, 10, 7, 0, 7 and 4%, with 2% above 700. By branch, counted from the lowest at each wavevector, the first 6 carry 12, 22, 11, 3, 3 and 2%, and the other 78 together 48%.", "These are the 8 modes with the largest shares of the heat on this mesh of 243 wavevectors, each with its number of equivalent wavevectors, its frequency, speed and lifetime, and their joint share: branch 2 at q = (1/9, 0, 0), ×4, 24 cm⁻¹, 3.6 km/s, 14 ps, 5.2%; branch 1 at q = (1/9, 0, 0), ×4, 20 cm⁻¹, 3.2 km/s, 12 ps, 3.5%; branch 3 at q = (1/9, 1/9, 0), ×4, 53 cm⁻¹, 5.3 km/s, 4.0 ps, 3.2%; branch 2 at q = (1/9, 0, 1/3), ×8, 37 cm⁻¹, 3.3 km/s, 4.1 ps, 3.2%; branch 2 at q = (1/9, 1/9, 0), ×4, 29 cm⁻¹, 3.2 km/s, 7.9 ps, 2.3%; branch 2 at q = (2/9, 1/9, 0), ×8, 46 cm⁻¹, 3.1 km/s, 4.6 ps, 2.1%; branch 3 at q = (1/9, 0, 0), ×4, 34 cm⁻¹, 4.8 km/s, 3.0 ps, 2.1%; branch 1 at q = (1/9, 0, 1/3), ×8, 32 cm⁻¹, 2.9 km/s, 3.3 ps, 1.9%. The modes nearest Γ also stand for the longer waves that the mesh misses, so their shares, and those of the lowest frequencies, depend on the mesh. The four-phonon rates are sampled at random, so the lifetime and share of a mode that is scattered mostly that way can be far off.", "It would be 19% higher without four-phonon scattering, the same with one isotope of each element, and 1% lower by relaxation times, which treat every collision as resisting the flow. Tunnelling between modes gives 44% of it, or 0.66 W/(m K), which is left out of the shares of the heat above. Tunnelling isn't calculated again for any figure in grains, with one isotope or without four-phonon scattering. Our own correction for the longest sound waves, which phono3py's mesh samples poorly, gives 5% of the conductivity. In grains of 100 nm, whose walls scatter every phonon, it is 1.44 W/(m K), or 96% as much.", "At 600 K its phonons are strongly damped. Heat then also shifts their frequencies, which is left out, and can change the value by a third or more.", "A separate calculation of its harmonic spectrum, by frozen waves, found no imaginary mode at its own wavevectors."]}, "run_times": {"this_property": ["Drawing of randomly displaced supercells: 2 s on 4 vCPUs (AMD EPYC).", "r²SCAN single point, 48 runs: from 9 s (84 atoms, 3 k-points) to 36 s (140 atoms, 6 k-points) on 16 vCPUs (AMD EPYC), summing to 14 min.", "r²SCAN single point, 6 runs (84 atoms, 2 k-points): 14 to 19 s each on 4 vCPUs (AMD EPYC), summing to 98 s.", "r²SCAN DFPT permittivity and Born charges with their ground state (28 atoms, 32 k-points, further k-points of its own for the field's response): 17 s on 16 vCPUs (AMD EPYC).", "phono3py and FourPhonon, phonon Boltzmann transport with three-phonon scattering and randomly sampled four-phonon processes, after a fit of force constants to given forces (28 atoms, 243 three-phonon q-points): 4.8 min on 16 vCPUs (AMD EPYC).", "Together these used 5.3 vCPU-hours."]}}